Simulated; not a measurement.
{"formula": "NiZn0.238Sc0.762Sb", "space_group": "F-43m", "property": "random alloy", "of": {"alloy": "NiZn1-xScxSb", "x": 0.762}, "method": {"name": "r²SCAN on a special quasirandom cell of 63 atoms, at 0 K and without the entropy of mixing", "program": "The DFT code, and icet 4.0 for the arrangement", "known_error": "We have no test on such alloys, and in our tests on eight alloys of two metals, the mixing energy missed the measured or fitted one by 17 meV per atom on average, and by 48 in Cu–Au."}, "notes": ["Zn and Sc differ by an odd number of valence electrons. The cell has no spin and no defect to compensate that, where a real alloy may trap or compensate its carriers.", "Neither end member was found to have moments, and the cell was calculated without spin.", "The distances are means over each shared site's 4 nearest atoms."], "structure": {"cell": {"a": 6.048}, "sites": [["Ni", "4a", 0, 0, 0], [{"Zn": 0.238, "Sc": 0.762}, "4c", 0.25, 0.25, 0.25], ["Sb", "4d", 0.75, 0.75, 0.75]], "relaxed_in": "r²SCAN", "starting_structure": "one between the relaxed NiZnSb and ScNiSb, both begun in the structure of NiZnSb, which is a calculated one from the Materials Project"}, "values": {"mixing_energy_meV_per_atom": 34.2, "interaction_parameter_eV_per_shared_site": 0.566, "formation_energy_eV_per_atom": -0.775, "density_g_per_cm3": 6.91, "volume_Å3_per_atom": 18.44, "volume_above_vegards_law_percent": 0.9, "mean_nearest_neighbour_distances_Å": {"Ni–Zn": 2.58, "Ni–Sc": 2.63}}, "ground_state": {"method": "r²SCAN", "program": "dft", "energy_above_hull_meV_per_atom": 34}, "notes_on_the_results": {"notes": ["The cell has no gap in r²SCAN, so HSE06 wasn't run.", "The mixing energy takes the end members on the cell's own k-points, and would be 34.2 meV per atom with them on their usual meshes. In our tests on small cells of metals, the k-points left errors of up to 4 meV per atom in the mixing energy.", "The structure is the supercell's average, in NiZnSb's symmetry, and the atoms lie up to 0.07 Å from its sites. A learned potential took the relaxation's first steps, and DFT finished it.", "The formation energy is relative to ferromagnetic fcc Ni, hcp Sc (ferromagnetic in r²SCAN, unlike the real metal; the moments lower that metal by about 40 meV per Sc atom), hcp Zn and rhombohedral Sb."]}, "run_times": {"this_property": ["r²SCAN single point, 4 runs (3 atoms): from 4 s (9×9×9 k-mesh, light settings) to 8 s (9×9×9 k-mesh, spin-polarised, light settings) on 4 vCPUs (Intel Xeon), summing to 23 s.", "r²SCAN relaxation, 2 runs (3 atoms): 4 s (9×9×9 k-mesh, 4 steps) and 17 s (16×16×16 k-mesh, 5 steps) on 4 vCPUs (Intel Xeon 6975P-C).", "r²SCAN single point with band energies (3 atoms, 1,024 k-points, bands at 145 k-points): 12 s on 4 vCPUs (AMD EPYC 7R13).", "r²SCAN single point with density of states (3 atoms, 14×14×14 k-mesh): 10 s on 4 vCPUs (Intel Xeon Platinum 8488C).", "r²SCAN+SOC single point with density of states (3 atoms, 14×14×14 k-mesh): 28 s on 4 vCPUs (Intel Xeon Platinum 8259CL).", "The learned potential PET-OMat, first guess at the structure, which DFT may not use (3 atoms): 7 s on 4 vCPUs (AMD EPYC).", "r²SCAN single point, 8 runs (3 atoms): from 4 s (6×6×6 k-mesh, light settings) to 35 s (2,100 k-points) on 4 vCPUs (AMD EPYC), summing to 71 s.", "r²SCAN single point, 2 runs: 18 s (3 atoms, 2,100 k-points) and 4.3 min (63 atoms, 100 k-points) on 16 vCPUs (AMD EPYC).", "r²SCAN relaxation, 3 runs (3 atoms): from 6 s (7×7×7 k-mesh, 4 steps) to 6 s (6×6×6 k-mesh, 2 steps) on 4 vCPUs (AMD EPYC), summing to 18 s.", "r²SCAN relaxation (63 atoms, 48 k-points, 4 steps): 3.3 min on 16 vCPUs (AMD EPYC).", "r²SCAN single point with band energies, 5 runs (3 atoms, 7×7×7 k-mesh): from 5 s (bands at 13 k-points) to 6 s (bands at 84 k-points) on 4 vCPUs (AMD EPYC), summing to 26 s.", "The learned potential PET-MAD, relaxations of the shaken end members, with the choice of their supercell (63 atoms): 34 s on 4 vCPUs (AMD EPYC).", "icet and the learned potential PET-MAD, search for a special quasirandom structure, and its relaxation to start DFT from (63 atoms): 31 s on 4 vCPUs (AMD EPYC).", "Together these used 2.4 vCPU-hours.", "Of these, the runs added for a random alloy's supercell (methods run: r²SCAN, a learned potential) used 2.4 vCPU-hours.", "A calculation may also rest on runs that weren't added for it.", "Its runs, timed or not, include those on its pure end members."]}}